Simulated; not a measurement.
{"formula": "BaCaZnSb2", "space_group": "Cmc2_1", "property": "electric field gradients and quadrupole couplings", "method": {"name": "r²SCAN+rVV10", "program": "dft", "known_error": "In our tests on 74 crystals, 83 quadrupole couplings of various elements lay typically 10% from the measured ones, and within 25% four times in five, though small ones can be far off."}, "notes": ["The gradients are for atoms at rest. Vzz is the tensor's principal value of largest size. A coupling is the size of eQVzz/h, for the isotope's tabulated quadrupole moment Q (Stone, IAEA, INDC(NDS)-0833, 2021). A site's number counts its element's sites in the structure's order.", "Spin–orbit coupling is left out, which can move the gradients at and beside Sb. In our tests it moved some heavy elements' by next to nothing, and Bi's in Bi₂Se₃ by over half.", "The remaining notes are on the crystal's structure and ground state.", "With spin–orbit coupling a gap in r²SCAN+rVV10 is usually too narrow, so it needn't be nearer the real one than the gap without."], "caution": "Some of these results are doubtful; see the notes after them.", "structure": {"cell": {"a": 4.639, "b": 18.239, "c": 7.35}, "sites": [["Ba", "4a", 0, 0.2018, 0], ["Ca", "4a", 0, 0.0165, 0.2797], ["Zn", "4a", 0, 0.4121, 0.1242], ["Sb", "4a", 0, 0.1572, 0.5261], ["Sb", "4a", 0, 0.4409, 0.5009]], "relaxed_in": "r²SCAN+rVV10", "starting_structure": "a guess, made by putting other elements into another crystal's structure, and relaxing or resizing it with learned potentials"}, "values": {"sites": {"Ba": {"Vzz_1e21_V_per_m2": 4.38, "asymmetry": 0.81, "isotope": "137Ba", "quadrupole_coupling_size_MHz": 25.0, "highest_NQR_line_MHz": 13.8}, "Ca": {"Vzz_1e21_V_per_m2": 1.18, "asymmetry": 0.05, "isotope": "43Ca", "quadrupole_coupling_size_MHz": 1.17, "highest_NQR_line_MHz": 0.25}, "Zn": {"Vzz_1e21_V_per_m2": 1.97, "asymmetry": 0.78, "isotope": "67Zn", "quadrupole_coupling_size_MHz": 5.82, "highest_NQR_line_MHz": 1.6}, "Sb1": {"Vzz_1e21_V_per_m2": -16.6, "asymmetry": 0.58, "Vzz_axis": "at 85° to its shortest bond (to Zn)", "isotope": "121Sb", "quadrupole_coupling_size_MHz": 218, "highest_NQR_line_MHz": 61.9}, "Sb2": {"Vzz_1e21_V_per_m2": 16.7, "asymmetry": 0.77, "Vzz_axis": "at 32° to its shortest bond (to Zn)", "isotope": "121Sb", "quadrupole_coupling_size_MHz": 219, "highest_NQR_line_MHz": 60.2}}}, "ground_state": {"method": "r²SCAN+rVV10", "program": "dft", "energy_above_hull_meV_per_atom": 0, "magnetic_order": "none"}, "notes_on_the_results": {"notes": ["By Löwdin's projections, Sb1's p orbital along the axis of Vzz holds 1.47 electrons, and the two across it 1.38 each on average; Sb2's p orbital along the axis of Vzz holds 1.36 electrons, and the two across it 1.44 each on average. These counts move charge from anions to cations, so they compare only between sites with like neighbours, and to about 0.03 electron. In our tests an imbalance of under 0.2 electron followed the gradient poorly.", "Where the asymmetry is near 1, Vzz's sign and axis say little.", "The remaining notes are on the crystal's structure and ground state.", "In r²SCAN+rVV10, a gap as narrow as this crystal's is often half the real one, or less."]}, "run_times": {"this_property": ["r²SCAN+rVV10 single point with electric field gradients (10 atoms, 120 k-points): 32 s on 4 vCPUs (AMD EPYC).", "r²SCAN+rVV10 single point (10 atoms, 120 k-points): 42 s on 4 vCPUs (AMD EPYC).", "Together these used 4.9 vCPU-minutes."]}}